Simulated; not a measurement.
{"material": "amorphous SiO₂/largely crystalline HfO₂ with an oxide layer of 50% Ca and 50% Nb, at 3.6×10¹⁴ cations/cm²", "family": "thinner and thicker dipole layers between amorphous silica and largely crystalline hafnia", "design": {"dopant": "Ca", "codopant": "Nb", "share": 50, "cations": 4}, "added_cations_1e14_per_cm2": {"Ca": 1.81, "Nb": 1.81}, "method": "Learned potentials made this structure. NEP89 quenched the two films, and PET-MAD relaxed them, and then, with every mass set to 25 u, melted the middle of the stack at 5000 K, held it at 3200 K for 4.5 ps, cooled it to 1400 K in 9 ps and then to 100 K, and relaxed it. r²SCAN at 500 eV (PAW, Γ point, dipole correction) then relaxed it for up to 12 steps, towards 0.12 eV/Å. Atoms tagged 0 stayed where the potentials put them, and those tagged 2 moved as one body. The undoped stacks' and crystalline oxides' values were calculated beforehand in the DFT code, with the same PAW files. A threshold shift is the vacuum step of a blank, which is the same stack with a layer of HfO₂, less this stack's. The blank's layer has as many cations as this one. What HSE06 adds to the blank is taken from a blank with eight. No cell was tested for whether bonds still join the silica to the hafnia.", "check_against_measurements": "At this dose the method failed its check. With La, Al and Y, mean shifts from the blank were 0.165 V off, where predicting no shift gives 0.166, though the three came out in the measured order. From the stack with no layer, which wasn't the check's zero, they were 0.05 V off. The measured values were interpolated or scaled from other doses, and the other elements and quantities are unchecked at this one. No measured shift was compared for Ca. No measured shift was compared for Nb.", "limits": "There is no silicon channel, gate metal or fixed charge, and the layer was put at the interface by hand. The potentials have no explicit long-range electrostatics. PET-MAD's energies favour large dipoles more than r²SCAN's do, so it probably exaggerates differences between layers. The slab's free faces can set its gap. The melt's height is fixed by an assumed volume for each oxide, which the added thickness mostly repeats.", "note": "This is one small glass. Its step scatters from glass to glass by 0.6 to 1.2 V, depending on the layer, so only the mean of many is a prediction. A state's shares are as the DFT code divides it among the atoms, and another division would give other shares.", "zero_of_the_shifts": "The blank only adds HfO₂ to HfO₂, which should shift nothing, yet its vacuum step lies 0.21 ± 0.05 V from that of the stack with no layer, for an unknown cause. So the zero of these shifts is unsure by about that much, and those from the blank were mostly more negative than the measured ones.", "threshold_shift_of_all_cells_V": {"mean": -0.224, "standard_error": 0.067, "cells": 128, "mean_from_the_stack_with_no_layer": -0.011}, "r2SCAN": {"vacuum_step_hafnia_less_silica_eV": -1.195, "slab_gap_eV": 3.769, "highest_filled_state_shares": {"O": 0.94, "Si": 0.04, "Hf": 0.0, "Nb": 0.0, "Ca": 0.02}, "lowest_empty_state_shares": {"O": 0.34, "Si": 0.0, "Hf": 0.05, "Nb": 0.61, "Ca": 0.0}, "threshold_shift_V": -0.252, "largest_force_left_eV_per_angstrom": 0.277, "dopants": {"Ca": {"effective_coordination_number": 4.16, "oxygen_bond_angstrom": 2.316, "share_of_its_oxygens_on_Si": 0.11, "share_of_its_oxygens_on_Hf": 0.78}, "Nb": {"effective_coordination_number": 4.05, "oxygen_bond_angstrom": 1.868, "share_of_its_oxygens_on_Si": 0.22, "share_of_its_oxygens_on_Hf": 0.67}}, "Si_O_Si_bridges": 45, "oxygens_on_one_Si": 6, "O_O_bonds": 0}, "structure_from_the_learned_potentials": {"cell_angstrom": [10.5, 10.5, 28.0], "elements": "O Si O O O O Si O O O Si O O Si O O Si Si Si O O Si O O O Si Si O Si O O O Si O O Si Si O O Si O Si O Si O O O O Si Si O O Si O O Si O O Si O O O O O O O Si O O O Si O O O Hf O O O O O Hf O O Hf O O Hf O O O Hf O O O Hf O O O Hf O Hf O O O O O O O O O O O Hf O O Hf Hf Hf O O Hf O O Hf Hf Hf Hf Hf Hf Hf O O O Hf Hf Hf O O O O O O Hf O O O O O Nb Ca O Nb O Ca O", "tags": "01001000101100110111010010110011010010011000100000010010000101110110111111221222111211221221211221211122211212222211212222212122211111112111121211111111111", "positions_angstrom": [[7.891, 5.193, 6.437], [9.281, 1.858, 10.456], [6.822, 0.282, 8.167], [1.609, 0.13, 8.118], [1.663, 1.552, 10.488], [0.536, 1.276, 5.996], [8.693, 3.921, 7.102], [8.406, 7.182, 8.139], [4.099, 8.394, 12.435], [0.491, 7.145, 8.031], [8.897, 4.718, 10.189], [7.763, 1.928, 9.965], [2.058, 3.404, 5.488], [9.74, 7.282, 9.077], [9.798, 6.088, 10.218], [7.41, 9.238, 9.952], [4.563, 2.6, 8.376], [2.783, 7.554, 11.896], [3.754, 3.945, 10.862], [7.454, 5.107, 10.761], [5.439, 8.671, 7.87], [8.824, 9.439, 10.708], [3.94, 5.146, 5.349], [1.858, 6.798, 5.758], [2.992, 4.97, 9.862], [4.308, 0.776, 6.047], [6.012, 5.828, 10.878], [2.454, 6.139, 12.474], [6.03, 9.64, 9.021], [7.02, 7.79, 5.964], [1.684, 8.66, 12.562], [2.79, 0.592, 12.676], [7.302, 1.797, 8.433], [9.906, 8.767, 9.696], [4.41, 7.724, 5.603], [0.564, 7.515, 6.435], [5.491, 8.75, 11.685], [9.622, 7.086, 5.807], [4.414, 2.258, 5.299], [2.022, 1.874, 12.063], [9.274, 0.438, 11.285], [1.221, 1.483, 8.92], [6.127, 2.892, 8.474], [3.434, 6.524, 6.085], [5.046, 4.677, 11.527], [3.928, 3.719, 7.421], [5.436, 10.142, 5.69], [4.317, 1.161, 7.639], [8.194, 6.815, 6.558], [3.628, 3.622, 5.832], [8.135, 2.38, 7.149], [10.387, 6.814, 13.961], [0.884, 2.815, 6.417], [3.536, 6.479, 7.694], [10.1, 1.54, 9.104], [1.424, 10.497, 6.496], [8.848, 4.271, 8.662], [2.868, 0.084, 5.759], [5.616, 8.594, 6.254], [9.574, 3.42, 11.015], [0.703, 9.109, 6.177], [6.198, 7.242, 11.653], [2.84, 3.298, 12.035], [5.024, 9.54, 10.284], [10.112, 3.799, 6.328], [4.061, 2.649, 9.903], [3.638, 6.355, 9.288], [1.507, 2.741, 7.933], [5.267, 6.244, 9.501], [9.043, 8.51, 12.017], [2.222, 9.884, 13.611], [2.966, 7.512, 10.238], [0.864, 5.776, 16.884], [4.888, 3.632, 16.728], [10.005, 0.614, 21.172], [8.257, 9.998, 20.885], [7.208, 3.951, 15.666], [6.505, 9.676, 22.697], [8.256, 7.274, 20.693], [8.253, 2.025, 20.686], [9.804, 4.691, 16.611], [8.458, 4.009, 18.061], [0.854, 2.251, 13.108], [4.754, 8.529, 22.274], [10.002, 5.909, 19.113], [7.403, 1.418, 16.766], [1.254, 8.53, 22.278], [1.253, 4.752, 20.888], [6.657, 0.738, 19.105], [4.754, 9.999, 20.882], [8.254, 3.276, 22.272], [5.345, 6.395, 16.814], [8.255, 4.75, 20.885], [2.627, 3.299, 18.465], [8.588, 7.326, 18.599], [3.006, 1.983, 22.641], [3.009, 7.235, 22.65], [8.879, 1.174, 14.479], [6.504, 5.863, 21.176], [1.525, 0.934, 16.541], [7.248, 0.068, 14.1], [6.196, 9.696, 15.475], [4.752, 4.751, 20.886], [6.501, 7.235, 22.645], [6.503, 1.984, 22.639], [3.06, 6.235, 19.034], [10.229, 3.872, 14.824], [4.75, 7.276, 20.69], [7.261, 8.53, 17.71], [4.752, 2.025, 20.685], [10.001, 1.982, 22.644], [1.254, 10.0, 20.885], [3.004, 0.614, 21.17], [1.251, 7.278, 20.695], [2.304, 8.38, 17.441], [0.078, 1.863, 15.036], [8.256, 8.528, 22.276], [1.218, 1.895, 18.393], [3.003, 9.676, 22.698], [1.251, 2.027, 20.688], [4.753, 3.276, 22.271], [10.006, 9.675, 22.701], [10.002, 7.233, 22.654], [1.188, 7.019, 18.396], [10.004, 5.866, 21.179], [8.198, 2.142, 18.613], [1.252, 3.278, 22.274], [6.506, 0.613, 21.17], [3.003, 5.866, 21.178], [6.28, 10.181, 17.453], [10.161, 8.372, 18.327], [9.914, 1.093, 19.062], [2.932, 0.742, 18.881], [6.589, 4.857, 17.498], [4.683, 7.228, 18.49], [4.368, 2.433, 18.525], [6.503, 4.424, 22.699], [6.472, 6.196, 19.082], [4.718, 1.111, 16.927], [8.565, 8.894, 14.622], [6.236, 3.287, 18.772], [10.004, 4.423, 22.701], [3.026, 10.079, 16.876], [3.002, 4.424, 22.701], [4.642, 9.17, 17.985], [8.284, 6.182, 16.836], [5.986, 1.711, 14.127], [3.134, 9.662, 14.897], [6.099, 2.486, 15.785], [6.926, 7.544, 15.601], [6.469, 9.706, 12.518], [10.058, 8.51, 13.607], [10.346, 2.707, 17.035], [0.862, 4.792, 13.099], [0.668, 10.137, 14.163]]}, "structure_after_r2SCAN": {"cell_angstrom": [10.5, 10.5, 28.0], "elements": "O Si O O O O Si O O O Si O O Si O O Si Si Si O O Si O O O Si Si O Si O O O Si O O Si Si O O Si O Si O Si O O O O Si Si O O Si O O Si O O Si O O O O O O O Si O O O Si O O O Hf O O O O O Hf O O Hf O O Hf O O O Hf O O O Hf O O O Hf O Hf O O O O O O O O O O O Hf O O Hf Hf Hf O O Hf O O Hf Hf Hf Hf Hf Hf Hf O O O Hf Hf Hf O O O O O O Hf O O O O O Nb Ca O Nb O Ca O", "tags": "01001000101100110111010010110011010010011000100000010010000101110110111111221222111211221221211221211122211212222211212222212122211111112111121211111111111", "positions_angstrom": [[7.891, 5.193, 6.437], [9.282, 1.837, 10.419], [6.822, 0.282, 8.167], [1.609, 0.13, 8.118], [1.613, 1.649, 10.486], [0.536, 1.276, 5.996], [8.693, 3.921, 7.102], [8.406, 7.182, 8.139], [4.033, 8.348, 12.437], [0.491, 7.145, 8.031], [8.934, 4.702, 10.198], [7.75, 1.896, 9.964], [2.058, 3.404, 5.488], [9.74, 7.282, 9.077], [9.808, 6.085, 10.195], [7.385, 9.228, 9.93], [4.563, 2.6, 8.376], [2.702, 7.506, 11.906], [3.773, 3.874, 10.888], [7.481, 5.101, 10.768], [5.439, 8.671, 7.87], [8.788, 9.432, 10.7], [3.94, 5.146, 5.349], [1.858, 6.798, 5.758], [3.004, 4.886, 9.878], [4.308, 0.776, 6.047], [6.021, 5.77, 10.85], [2.412, 6.163, 12.655], [6.03, 9.64, 9.021], [7.02, 7.79, 5.964], [1.554, 8.628, 12.316], [2.6, 0.57, 12.637], [7.302, 1.797, 8.433], [9.887, 8.752, 9.722], [4.41, 7.724, 5.603], [0.564, 7.515, 6.435], [5.385, 8.693, 11.622], [9.622, 7.086, 5.807], [4.414, 2.258, 5.299], [1.943, 1.938, 12.074], [9.294, 0.414, 11.239], [1.221, 1.483, 8.92], [6.127, 2.892, 8.474], [3.434, 6.524, 6.085], [5.065, 4.632, 11.535], [3.928, 3.719, 7.421], [5.436, 10.142, 5.69], [4.317, 1.161, 7.639], [8.194, 6.815, 6.558], [3.628, 3.622, 5.832], [8.135, 2.38, 7.149], [10.186, 7.082, 14.143], [0.884, 2.815, 6.417], [3.536, 6.479, 7.694], [10.09, 1.512, 9.056], [1.424, 10.497, 6.496], [8.848, 4.271, 8.662], [2.868, 0.084, 5.759], [5.616, 8.594, 6.254], [9.566, 3.375, 10.973], [0.703, 9.109, 6.177], [6.121, 7.2, 11.624], [2.941, 3.221, 12.104], [4.964, 9.493, 10.231], [10.112, 3.799, 6.328], [4.08, 2.599, 9.905], [3.639, 6.268, 9.284], [1.507, 2.741, 7.933], [5.272, 6.14, 9.462], [8.84, 8.502, 12.023], [1.891, 9.828, 13.383], [2.973, 7.393, 10.263], [0.224, 5.675, 16.482], [3.984, 3.478, 16.395], [9.168, 0.416, 20.818], [7.421, 9.8, 20.531], [6.311, 3.737, 15.297], [5.669, 9.478, 22.342], [7.42, 7.076, 20.339], [7.416, 1.826, 20.331], [9.074, 4.603, 16.373], [7.623, 3.748, 17.613], [0.772, 2.329, 13.107], [3.918, 8.33, 21.92], [9.194, 5.663, 18.67], [6.592, 1.173, 16.327], [0.417, 8.332, 21.923], [0.417, 4.553, 20.533], [5.826, 0.533, 18.739], [3.918, 9.801, 20.528], [7.417, 3.077, 21.917], [4.546, 6.221, 16.442], [7.419, 4.551, 20.531], [1.855, 3.164, 18.255], [7.725, 7.11, 18.252], [2.169, 1.785, 22.287], [2.173, 7.036, 22.296], [8.503, 1.079, 14.195], [5.668, 5.665, 20.822], [0.813, 0.881, 16.253], [6.792, 0.056, 14.077], [5.526, 9.486, 15.166], [3.916, 4.552, 20.532], [5.665, 7.037, 22.29], [5.667, 1.785, 22.285], [2.255, 6.142, 18.664], [9.636, 3.923, 14.578], [3.914, 7.077, 20.336], [6.278, 8.249, 17.501], [3.916, 1.826, 20.331], [9.164, 1.784, 22.29], [0.417, 9.802, 20.53], [2.168, 0.416, 20.816], [0.415, 7.079, 20.341], [1.289, 8.322, 17.079], [-0.369, 1.932, 14.76], [7.419, 8.329, 21.922], [0.422, 1.785, 18.123], [2.167, 9.478, 22.343], [0.414, 1.829, 20.333], [3.916, 3.077, 21.917], [9.17, 9.476, 22.346], [9.165, 7.034, 22.299], [0.372, 6.9, 18.078], [9.167, 5.667, 20.825], [7.334, 1.921, 18.253], [0.416, 3.079, 21.919], [5.67, 0.414, 20.815], [2.167, 5.667, 20.824], [5.423, 9.947, 17.104], [9.27, 8.19, 18.062], [9.083, 0.943, 18.681], [2.126, 0.58, 18.579], [5.757, 4.652, 17.091], [3.95, 7.038, 18.149], [3.563, 2.26, 18.215], [5.667, 4.225, 22.345], [5.655, 5.925, 18.738], [3.924, 0.941, 16.616], [8.014, 8.86, 14.676], [5.434, 3.072, 18.383], [9.167, 4.224, 22.347], [2.202, 9.944, 16.64], [2.166, 4.225, 22.347], [3.761, 8.966, 17.654], [7.456, 6.002, 16.464], [5.313, 1.517, 13.812], [2.624, 9.468, 14.75], [5.193, 2.284, 15.452], [6.139, 7.359, 15.145], [6.362, 9.682, 12.41], [9.587, 8.669, 13.724], [9.764, 2.716, 16.758], [1.026, 5.284, 14.128], [0.326, 10.19, 13.852]]}, "run_times": ["melt and quench of 2 cells with the learned potential PET-MAD, 64 runs (155 atoms): 2,238 to 5,243 s each on 4 vCPUs (AMD EPYC, Intel Xeon).", "r²SCAN relaxation, 128 runs (155 atoms): 98 to 640 s each on 16 vCPUs (AMD EPYC, Intel Xeon).", "HSE06 single point, 4 runs (155 atoms): 400 to 647 s each on 16 vCPUs (AMD EPYC)."]}